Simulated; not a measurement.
{"formula": "CaMg2Au", "space_group": "Cmcm", "property": "dilute substitutional solute", "of": {"solute": "Mn"}, "method": {"name": "r²SCAN supercell, relaxed in a fixed cell and corrected for its strain", "program": "dft", "known_error": "In pure non-magnetic metals, plain r²SCAN missed 22 measured heats of solution by 0.13 eV on average and up to 0.5, 32 changes of volume by 0.6 Å³ and up to 3.8, with transition metals' the worst, and 18 bindings with a vacancy by 0.07 eV and up to 0.2, and all three heats at saturation were 0.3 to 0.7 eV too high; no compound was checked."}, "notes": ["One atom of Mn took the place of one of Mg or Au or Ca in a supercell of 48 atoms that repeats every 10.7 Å, and the atoms were relaxed in the fixed cell. Each of three unlike sites was calculated.", "The values leave out spin–orbit coupling."], "values": {"replaces": "Mg", "heat_of_solution_from_its_element_eV": 0.6, "chemical_potential_of_the_replaced_atom_for_that_heat_from_its_element_eV": -0.05, "heat_of_solution_at_saturation_eV": 0.6, "change_of_volume_Å3_per_solute_atom": -5.6, "solute_moment_μB": 4.3}, "structure": {"cell": {"a": 4.343, "b": 10.653, "c": 8.259}, "sites": [["Ca", "4c", 0, 0.0566, 0.25], ["Mg", "8f", 0, 0.345, 0.0571], ["Au", "4c", 0, 0.7687, 0.25]], "relaxed_in": "r²SCAN", "starting_structure": "a calculated one from the Materials Cloud three-dimensional crystals database, as copied in the data set Massive Atomic Diversity"}, "ground_state": {"method": "r²SCAN", "program": "dft", "energy_above_hull_meV_per_atom": 0, "magnetic_order": "none"}, "notes_on_the_results": {"notes": ["Its heat of solution on Mg is 0.60 eV, counted from antiferromagnetic δ-Mn (space group Im-3m, lower in r²SCAN than its usual form). That is for the growth of the host that favours the solute most, with a chemical potential, counted from the element at 0 K, of −0.05 eV for Mg, in equilibrium with solid CaMgAu from OQMD. The heat would be 0.89 eV on Au and 1.23 eV on Ca, in the growth that favours each. So those differences needn't be site preferences. The Mn prefers the site of Mg to that of Au by 0.42 eV where the host is grown poorest in Mg or Ca, and the site of Mg to that of Au by 0.25 eV where it is poorest in Au. None of the compounds of Mn that were calculated would form first in that growth, so the heat at saturation is the same. The higher the heat at saturation, the less dissolves.", "With the Mn on Mg, relaxing moves the nearest atoms: 3 Au by 0.03 Å inwards; 3 Mg by 0.02 Å inwards. The Mn ends 0.02 Å off the site, and as nearest neighbours has 3 Au at 2.78 Å and 3 Mg at 3.09 to 3.16 Å. By the cell's stress and the host's bulk modulus, each atom of Mn would shrink the crystal by 5.6 Å³, or 24% of a mean atom's volume. The Mn has a moment of 4.35 μB. A real solute's may fluctuate or be screened, which this calculation can't show, and its size and heat depend on it. The cell has a net moment of 4.49 μB, along the solute's.", "On Au the Mn would change the volume by +4.9 Å³, has a moment of 4.24 μB, and has 6 Mg at 2.88 Å and 3 Ca at 3.13 to 3.18 Å. On Ca it would change the volume by −17.4 Å³, has a moment of 4.54 μB, and has 3 Au at 2.96 to 2.99 Å and 10 Mg at 3.37 to 3.44 Å.", "No site between the atoms was calculated. Each cell was relaxed again after the Mn had been pushed 0.3 Å off its place, so that no symmetry could hold it. That gained no more than 0.02 eV. A lower form may still have been missed. Zero-point motion and the entropy of vibrations are left out."]}, "run_times": {"this_property": ["Choice of a supercell: 3 s on 16 vCPUs (AMD EPYC).", "r²SCAN single point (8 atoms, 864 k-points): 3.0 min on 4 vCPUs (Intel Xeon 6975P-C).", "r²SCAN single point, 8 runs: from 30 s (8 atoms, 864 k-points) to 5.2 min (48 atoms, 144 k-points, spin-polarised) on 16 vCPUs (AMD EPYC), summing to 17 min.", "r²SCAN relaxation in a fixed cell, 12 runs (48 atoms, 16 k-points): from 34 s (4 steps) to 2.3 min (spin-polarised, 5 steps) on 16 vCPUs (AMD EPYC), summing to 15 min.", "Together these used 8.9 vCPU-hours.", "Its runs, timed or not, include those on the perfect crystal, but not any shared ones behind its elements' energies and its competing phases."]}}